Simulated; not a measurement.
{"formula": "Zr2RhPd5", "space_group": "Pbam", "property": "relaxed structure and formation energy", "method": {"name": "r²SCAN", "program": "dft", "known_error": "On alloys and other crystals with few anions or none in our tests, it missed measured formation enthalpies by 0.05 eV per atom and volumes by 1.5% on average. Its competing phases and elements may have used any of our builds. Put on one zero, their energies agreed within 0.13 meV per atom in nine of ten, but about one magnetic run in fifty ended in another state."}, "notes": ["A learned potential took the relaxation's first steps, and DFT finished it. No distortion of lower symmetry was looked for, except any that an order of spins or orbitals brings, so the crystal may be unstable against one.", "The hull is built from a list of measured and predicted phases of these elements, in the same method. Most of those were relaxed by a learned potential and then loosely by DFT, which in a few left the potential's cell as it was.", "In our tests the cohesive energies of 22 transition metals missed by 0.4 eV per atom on average, and a compound carries its elements' errors in proportion.", "The states at the Fermi level are averaged over about 0.1 eV.", "A label such as Pd1 counts that element's sites, in the structure's order.", "The formation energy is relative to ω-Zr (lower in r²SCAN than its usual form), fcc Rh and fcc Pd (ferromagnetic in r²SCAN, unlike the real metal; the moments lower that metal by about 10 meV per Pd atom).", "Our list of phases has no other structure of this formula, so none was compared."], "values": {"formation_energy_eV_per_atom": -0.835, "energy_above_hull_meV_per_atom": 0, "cohesive_energy_eV_per_atom": 5.5, "band_gap_eV": 0.0, "states_at_fermi_level_per_eV_per_atom": 0.35, "unenhanced_sommerfeld_coefficient_mJ_per_K2_per_mol_of_atoms": 0.82, "density_g_per_cm3": 10.71, "volume_Å3_per_atom": 15.84, "magnetic_order": "none", "dimensions_of_bonding": 3, "is_polar": false, "nearest_neighbours_Å": {"Zr–Rh": 2.74, "Zr–Pd": 2.79, "Pd–Pd": 2.8}, "neighbours": {"Zr": "2 Rh at 2.74 Å and 10 Pd at 2.79 to 2.87 Å [cuboctahedron]", "Rh": "4 Zr at 2.74 Å and 8 Pd (2 at 2.83 and 6 at 2.84 Å) [cuboctahedron]", "Pd1": "6 Pd (4 at 2.80 and 2 at 2.83 Å), 4 Zr at 2.83 Å and 2 Rh at 2.83 Å [cuboctahedron]", "Pd2": "4 Zr (1 at 2.79, 1 at 2.80 and 2 at 2.87 Å), 6 Pd (4 at 2.80 and 2 at 2.81 Å) and 2 Rh at 2.84 Å [cuboctahedron]", "Pd3": "7 Pd (2 at 2.80, 2 at 2.81 and 3 at 2.83 Å), 4 Zr (2 at 2.83 and 2 at 2.85 Å) and 1 Rh at 2.84 Å [cuboctahedron]"}, "shortest_distances_of_other_pairs_Å": {"Zr–Zr": 3.81, "Rh–Rh": 3.95}, "lowest_mixture_of_other_formulas": [{"formula": "ZrPd3", "space_group": "P6_3/mmc", "share_of_atoms": 0.833, "formation_energy_eV_per_atom": -0.847, "structure_is_from": "the Materials Project"}, {"formula": "ZrRh3", "space_group": "Pm-3m", "share_of_atoms": 0.167, "formation_energy_eV_per_atom": -0.74, "structure_is_from": "the Materials Project"}], "energy_above_that_mixture_meV_per_atom": -7}, "structure": {"cell": {"a": 5.666, "b": 11.325, "c": 3.95}, "sites": [["Zr", "4g", 0.2351, 0.1201, 0], ["Rh", "2b", 0, 0, 0.5], ["Pd", "2d", 0, 0.5, 0.5], ["Pd", "4g", 0.2423, 0.3734, 0], ["Pd", "4h", 0.0114, 0.7496, 0.5]], "relaxed_in": "r²SCAN", "before_relaxation": {"source": "a calculated one from the Alexandria database", "space_group": "Pbam", "cell": {"a": 5.701, "b": 11.398, "c": 4.004}, "sites": [["Zr", "4g", 0.2358, 0.1204, 0], ["Rh", "2b", 0, 0, 0.5], ["Pd", "2d", 0, 0.5, 0.5], ["Pd", "4g", 0.2424, 0.3734, 0], ["Pd", "4h", 0.0112, 0.7497, 0.5]]}}, "notes_on_the_results": {"notes": ["The relaxed crystal is itself among the listed phases, one from OQMD.", "No lower state came from starting with parallel spins."]}, "run_times": {"relaxation_and_ground_state": ["The learned potential PET-MAD, first guess at the structure, which DFT may not use (16 atoms): 13 s on 4 vCPUs (AMD EPYC).", "r²SCAN single point, 2 runs (16 atoms): 33 s (140 k-points, light settings) and 42 s (32 k-points, spin-polarised) on 4 vCPUs (Intel Xeon).", "r²SCAN single point, 3 runs (16 atoms): from 11 s (140 k-points, spin-polarised, light settings) to 13 s (324 k-points) on 16 vCPUs (Intel Xeon), summing to 37 s.", "r²SCAN relaxation (16 atoms, 160 k-points, 5 steps): 14 s on 16 vCPUs (Intel Xeon).", "r²SCAN single point with band energies (16 atoms, 180 k-points, bands at 153 k-points): 28 s on 16 vCPUs (AMD EPYC).", "Together these used 27 vCPU-minutes."]}}